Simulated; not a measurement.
{"formula": "C11H8Cl2CuN2O", "space_group": "P-1", "property": "refractive index and optical absorption", "method": {"name": "r²SCAN+rVV10 by independent particles, moved to HSE06's gap, without excitons, local fields, phonons or spin–orbit coupling", "program": "dft", "known_error": "We have no test on magnets, and in our tests on 54 other crystals with direct gaps over 1.2 eV, it missed the refractive index measured below the gap by 3% on average."}, "notes": ["In a magnet one shift for all transitions is crude, and those within an ion's own shell, which colour many such crystals, are missing. Local fields, which are strong in a molecule or a molecular ion, would lower the index most along its bonds, and can halve the birefringence, though they hardly changed a carbonate's.", "The onsets share the error of HSE06's gap. In our tests on nine magnetic oxides of copper, HSE06's gap was always wider than the measured one, by 1.4 eV on average.", "Coordinates of k are in the reciprocal axes of the conventional cell.", "The remaining notes are on the crystal's structure and ground state.", "r²SCAN binds monovalent Cu in halides too weakly against divalent Cu and the metal, by 0.3 to 0.5 eV for each Cu atom in our tests against measurement. So it makes the real CuCl, CuBr and CuI unstable, and halides with less Cu too stable.", "Without a U, the gap in r²SCAN+rVV10 of a compound with moments on an open d shell can be several times too narrow.", "r²SCAN+rVV10 can choose the wrong magnetic order, or give one to a crystal that really has none."], "caution": "The crystal's structure or ground state is in some doubt; see the notes after the results.", "structure": {"cell": {"a": 7.202, "b": 8.453, "c": 9.869, "alpha": 86.02, "beta": 70.46, "gamma": 75.18}, "sites": [["N", "2i", 0.0375, 0.2493, 0.148], ["N", "2i", 0.2283, 0.9642, 0.259], ["H", "2i", 0.0193, 0.4602, 0.6165], ["H", "2i", 0.132, 0.7449, 0.9835], ["H", "2i", 0.2237, 0.731, 0.2156], ["H", "2i", 0.2829, 0.6131, 0.4381], ["H", "2i", 0.289, 0.0939, 0.5514], ["H", "2i", 0.3054, 0.3249, 0.7073], ["H", "2i", 0.3215, 0.8001, 0.6122], ["H", "2i", 0.3676, 0.4754, 0.8921], ["Cu", "2i", 0.2274, 0.0343, 0.0604], ["C", "2i", 0.0496, 0.5179, 0.6986], ["C", "2i", 0.0687, 0.3272, 0.2497], ["C", "2i", 0.1145, 0.6781, 0.9012], ["C", "2i", 0.2102, 0.4444, 0.7477], ["C", "2i", 0.2167, 0.2444, 0.3245], ["C", "2i", 0.2444, 0.5269, 0.85], ["C", "2i", 0.2466, 0.0643, 0.3509], ["C", "2i", 0.2395, 0.8069, 0.2929], ["C", "2i", 0.2786, 0.0085, 0.4792], ["C", "2i", 0.2725, 0.7423, 0.4183], ["C", "2i", 0.2936, 0.8449, 0.5133], ["O", "2i", 0.2817, 0.3261, 0.3866], ["Cl", "2i", 0.1752, 0.0712, 0.8451], ["Cl", "2i", 0.4818, 0.8023, 0.9702]], "relaxed_in": "r²SCAN+rVV10", "starting_structure": "a measured one from the Crystallography Open Database"}, "values": {"refractive_index_at_long_wavelengths": 1.85, "electronic_permittivity": 3.43, "refractive_index_at_589_nm": 1.91, "refractive_index_at_589_nm_by_polarisation": {"at 40° from a": 1.7, "at 31° from b": 1.99, "at 21° from c": 2.02}, "birefringence_at_long_wavelengths": 0.291, "birefringence_at_589_nm": 0.323, "abbe_number": 17, "onset_of_direct_absorption_at_1_per_μm_eV": 2.95, "onset_above_band_gap_eV": 0.06, "onset_of_direct_absorption_at_10_per_μm_eV": 4.24, "direct_absorption_at_589_nm_per_μm": 0, "efficiency_of_an_ideal_solar_cell_0.5_μm_thick_by_direct_absorption_percent": 4.2}, "ground_state": {"method": "r²SCAN+rVV10", "program": "dft", "energy_above_hull_meV_per_atom": 278, "magnetic_order": "ferromagnetic", "kind_of_order_is_decided_in_this_method": false}, "notes_on_the_results": {"notes": ["Every transition is moved up by 1.40 eV, which makes the least direct gap 2.94 eV, as in HSE06. The band gap in HSE06 is 2.90 eV, and without phonons nothing is absorbed between the two.", "The transition across r²SCAN+rVV10's least direct gap, at a point near k = (0.22, 0.2, 0.14), is weak: its Kane energy 2|p|²/m is 0.02 eV, as a mean over polarisations. The first transition at that point whose mean Kane energy is 1 eV or more lies 2.01 eV higher.", "Some polarisation reaches 1 per μm at 2.94 eV, and at 3.34 eV all of them do, a spread of 0.39 eV. The first polarisation lies at 27° from a and the last at 9° from b, 59° apart. In between, the strongest absorption falls back to 1.6 per μm, at 3.08 eV.", "Up to 10 eV, the mean ε₂, smoothed by 0.1 eV, has peaks of 4.3 at 5.2 eV, 3.6 at 6.5 eV and 2.7 at 7.2 eV.", "Sunlight (AM1.5G) offers 2.5 mA/cm² above the band gap of 2.90 eV, of which a film 500 nm thick on a mirror, with no reflection at its front, absorbs 1.8. With only the radiative loss of a perfect absorber with that gap, a film's efficiency would be 4.2%.", "The remaining notes are on the crystal's structure and ground state.", "Its volume ends 5% smaller than in the measured structure from which it began. The calculation leaves out thermal and zero-point expansion.", "The magnetic order is undecided, since the lowest states are too close to rank with confidence.", "The gap depends on the order: in r²SCAN+rVV10 and on the same k-points, another state, with opposed spins and no net moment, has a gap that is 0.08 eV wider."]}, "run_times": {"this_property": ["HSE06 single point with band energies (50 atoms, 18 k-points, bands at 8 k-points, spin-polarised): 82 s on 32 vCPUs (Intel Xeon).", "r²SCAN+rVV10 single point with independent-particle optics (50 atoms, 96 k-points, 230 bands, k·p interpolation between the k-points, spin-polarised): 2.3 min on 16 vCPUs (AMD EPYC).", "r²SCAN+rVV10 single point with independent-particle optics (50 atoms, 96 k-points, 1 k-point for the optics, 67 empty bands, spin-polarised): 2.0 min on 16 vCPUs (AMD EPYC).", "Together these used 1.9 vCPU-hours."]}}